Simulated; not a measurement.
{"formula": "InGa3N4", "space_group": "Cm", "property": "point defect", "of": {"defect": "interstitial H"}, "method": {"name": "HSE06 supercell at one k-point, with the atoms held where r²SCAN left them after a search in PBEsol, and corrected for its size", "program": "VASP 6.6.1, with our DFT code for the band gap and the permittivities, and pydefect 0.10.1 for the correction", "known_error": "Hydrogen's levels were 0.09 eV from measured ones on average in eight semiconductors."}, "notes": ["Charges from +1 to −1 were calculated, in a supercell of 72 atoms whose images lie 9.8 Å apart. There, at one mean-value k-point, away from Γ, VASP relaxed eleven defect structures with PBEsol, and then, with r²SCAN, the best at each charge that the defect held. A relaxation stops, often at its first step in the second functional, once it is predicted to gain under 4 meV more in the first or 8 meV in the second, and that gain is counted. One that runs out of steps may have up to 50 meV left. The size correction (after Kumagai and Oba) uses a static permittivity of 10.6 to 11.5 by axis.", "Only its likeliest places were calculated, so a lower one may have been missed. Only the nearest neighbours are listed, so longer bonds may be left out.", "A shallow level's depth isn't the hybrid's own, since the model takes its mass and permittivity from the study in r²SCAN.", "The remaining notes are on the crystal's structure and ground state.", "The gap in r²SCAN is typically 20 to 30% too narrow, by our tests."], "caution": "Some of these results are doubtful; see the notes after them.", "values": {"host_band_gap_eV": 2.18, "stable_charges": [1, 0], "transition_levels": [{"charges": "+1/0", "above_valence_band_eV": 2.16, "below_conduction_band_eV": 0.02, "kind": "shallow donor"}]}, "structure": {"cell": {"a": 12.063, "b": 3.266, "c": 5.681, "beta": 117.8}, "sites": [["In", "2a", 0, 0, 0], ["Ga", "2a", 0.2459, 0, 0.5812], ["Ga", "2a", 0.4981, 0, 0.5038], ["Ga", "2a", 0.7542, 0, 0.0913], ["N", "2a", 0.1994, 0, 0.1997], ["N", "2a", 0.4265, 0, 0.7427], ["N", "2a", 0.6864, 0, 0.6925], ["N", "2a", 0.9374, 0, 0.2919]], "relaxed_in": "r²SCAN", "starting_structure": "an ordered model of a disordered alloy, made by putting other elements into a structure from the Materials Project or the Crystallography Open Database and relaxing it with the learned potential PET-OMat"}, "ground_state": {"method": "r²SCAN", "program": "our DFT code", "energy_above_hull_meV_per_atom": 55, "magnetic_order": "none"}, "notes_on_the_results": {"notes": ["VASP then ran HSE06 on two of the defect's structures and on the perfect cell, with the atoms held. Those are the states that were stable in r²SCAN or might become so, and the hybrid hasn't tested any other charge. The valence-band top is the perfect cell's highest level, moved by r²SCAN's step from its k-point to the true top, and the gap of 2.2 eV is HSE06's by our DFT code.", "As the Fermi level rises through the gap, the defect's charge goes from +1 to 0. (+1/0) is shallow: no deeper state of its electron was found, and a hydrogen-like model with a calculated band mass of 0.15 free-electron masses binds it by roughly 0.018 eV. No negative state was found to be stable in the gap.", "Counting from the valence-band top, the study from r²SCAN's energies, in the same gap, has (+1/0) shallow, about 0.018 eV from the conduction-band bottom by a hydrogen-like model.", "At a charge of +1, it has 1 N at 1.04 Å.", "In HSE06 some of the charge is in a band at a charge of 0, so that state is left out.", "These further numbers aren't settled. A state at a charge of 0 isn't counted, since some of the charge is in a band. If it is counted, then by HSE06's own states, at +1 and 0, (+1/0) lies 0.74 eV inside the conduction band. The energy of so spread an electron depends on the cell. At its one k-point, the perfect crystal's lowest empty level lies 1.12 eV above the conduction-band bottom, and the electron gains up to 0.15 eV by exchange with itself."]}, "run_times": {"this_property": ["Our DFT code, r²SCAN single point (8 atoms, 96 k-points): 4 s on 4 vCPUs (AMD EPYC).", "Our DFT code, HSE06 single point with band energies (8 atoms, 225 k-points, bands at 1 k-point): 77 s on 16 vCPUs (AMD EPYC).", "Our DFT code, r²SCAN single point with band energies (8 atoms, 225 k-points, bands at 4 k-points): 9 s on 4 vCPUs (AMD EPYC).", "Our DFT code, r²SCAN DFPT Γ-point phonons, permittivity and Born charges with their ground state (8 atoms, 240 k-points, 1,080-point k-mesh for the density and further k-points of its own for the field's response): 61 s on 16 vCPUs (AMD EPYC).", "pydefect, finite-size charge corrections, 12 runs: 2 to 3 s each on 4 vCPUs, summing to 27 s.", "Its runs, timed or not, include those on the perfect crystal, and the semilocal search for the defect's structures."]}}